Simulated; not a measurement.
{"what": "Modifying a surface, as before an etch: added I, on bare Nb(110)", "coverage": "9 I atoms in the cell, which is 9.8 per nm², or 3/4 for each (1×1) cell of the unreconstructed face", "series": "The coverage changes, through 1, 3, 4, 6, 9 and 12 in the cell.", "method": "Plane-wave PAW DFT in our DFT code, with a smooth cutoff centred on 570 eV, a shifted 3×4 mesh, a dipole correction, and Gaussian smearing of 0.2 eV, extrapolated to zero. Slabs and gases were relaxed in r²SCAN+rVV10. RPBE and rev-vdW-DF2 are single points on the r²SCAN+rVV10 structures and lattice, and of those only rev-vdW-DF2 has dispersion. The cell keeps the untreated lattice, so a modified layer can be strained. Energies have no zero-point, thermal or spin–orbit terms, and none is a barrier. Each slab's energy had a search for lower electronic states, spin-polarised ones included. Each gas is the lowest of a few shapes, in each functional's own lowest spin, which needn't be the measured ground state.", "starting_surface": "Nb₆₀, over 92.1 Å². The slab was cut from the bulk crystal, with 5 atomic layers. The lowest 2 are held at the bulk's places.", "search": "Basin hopping with short anneals, on the learned potentials PET-MAD-XS and PET-MAD-S (1.6), which have no spin, tried 10,140 structures, with the added atoms on the surface, in its bonds and beneath it. From the lowest, 200 more were tried on another learned potential. In at least one round the lowest there didn't count, as part of its layer had come off or stood too high. The lowest structures at a lower coverage (repeated at other sites), at a neighbouring coverage (after a further search) and with other added elements were also tried here, first on a learned potential. The surface's own atoms could move, but none was added or lost. A structure didn't count if a molecule had come off, if two like added atoms had bonded, if one lay among the held atoms, or if it stood over 6 Å above the starting top. DFT calculated 19 of them and relaxed 6, with PET-MAD-S choosing the optimiser's steps. DFT ranked them without spin, apart from the few that had a search for lower states, and then tried 16 of the others again with spin. The lowest in this cell needn't be the real surface's form, nor one that it can reach.", "known_errors": "This kind's check against measurements passed for structures, and missed for energies and levels. In r²SCAN+rVV10, 25 bond lengths of adatoms on metals, Si and Ge were off by a mean 1.3% (0.03 Å), and the commonest site was right in all 30 layers, though for I on Ni(100) the lowest structure was a rebuilt one, and not the measured overlayer. It overbound H, O, Cl and I on metals by a mean 12% of the bond to the free atom (0.41 eV in 14 cases, against a mark of 8%), and by 28% in the four with a halogen. On those 14, rev-vdW-DF2 erred by 12% and RPBE by 5%. They take the lowest calculated coverage, which can be below the measured one. In r²SCAN+rVV10, eight changes of a work function, ionisation energy or electron affinity were off by a mean 38% (0.51 eV, against a mark of 25%), and 11 of 12 measured signs were right. The largest error was 87% (2.6 eV), for O on diamond, where the search found a rebuilt layer that the real surface needn't have. Against nine measured enthalpies of reactions among main-group gases, the bare electronic energies were off by a mean 2% (0.16 eV) in r²SCAN+rVV10, 8% in RPBE, 5% in rev-vdW-DF2 and 2% in HSE06. Against four of tungsten's fluorides, which also lack spin–orbit coupling, r²SCAN+rVV10 overbound by a mean 7% (0.9 eV). Removal energies haven't been checked against measurements, and aren't etch rates. They can jump by several eV between coverages, with how well the hole heals. Of about 1,600 whose remaining atoms another calculation also reached, a fifth were over 10% lower with the rest in its lowest known form. RPBE's removal energies can be far below the others'. In one test each on Si, TiN and HfO₂, relaxing the slabs in RPBE at its own volume raised them by 1, 5 and 19% (up to 0.65 eV), which closed under a fifth of that difference. A second search, twice as hard and from another seed, ended over 0.05 eV a cell above or below the first in 3 of 78 plain overlayers, and in 33 of 76 rebuilt layers. Those 33 differed by a median 3% of the mean reaction energy (0.04 eV), and four by over 10%. On the same structures and one k-point, VASP differed from our DFT code by a mean 0.7% in both 173 reaction energies (0.01 eV) and 100 removal energies (0.03 eV). Lower structures can still have been missed. A rebuilt layer's shift of levels depends on the structure that its search ended in, which all the methods share. In 76 such layers a second search moved it by a mean 22% (0.24 eV) in r²SCAN+rVV10, and by up to 2 eV, with a change of sign. It moved 78 plain overlayers' shifts by a mean 4%, and seven of those by 0.05 to 0.5 eV.", "lowest_structure_in_r²SCAN+rVV10": "Back bonds broken in the cell: 5. Added atoms that lie beneath a neighbour: 0. Atoms other than H, N, O, S and halogens that lie over 1.2 Å from the starting places that they best match: 1 Nb (up to 5.3 Å; 1 lifted by over 1.5 Å, and at most 2.3). New bonds among the surface's own atoms: 2 Nb–Nb.", "reaction_energies_eV (negative is downhill)": [{"reaction": "1/2 I₂(g) → I(surface)", "mean_from_the_starting_surface": {"r²SCAN+rVV10": -2.2, "RPBE": -1.36, "rev-vdW-DF2": -1.96}, "methods_on_its_sign": "they agree", "mean_from_6_to_9_in_the_cell": {"r²SCAN+rVV10": -0.72, "RPBE": 0.05, "rev-vdW-DF2": -0.56}}, {"reaction": "I(g) → I(surface)", "mean_from_the_starting_surface": {"r²SCAN+rVV10": -3.24, "RPBE": -2.36, "rev-vdW-DF2": -3.07}, "methods_on_its_sign": "they agree"}, {"reaction": "HI(g) → I(surface) + 1/2 H₂(g)", "mean_from_the_starting_surface": {"r²SCAN+rVV10": -2.15, "RPBE": -1.33, "rev-vdW-DF2": -1.95}, "methods_on_its_sign": "they agree"}], "taking_off_an_atom": {"about": "The energy to take one atom of the surface into the gas, alone or with ligands from within 5 Å. PET-MAD-S ranked up to 12 unlike atoms that have enough within that reach, mostly with only their own and the nearest others, and DFT relaxed what the easiest of those left behind. That had no further search, so each value is an upper bound on its reaction's energy in this cell. A lone atom was taken from a modified site. Bonds and moves are net changes, since a like atom can drop into the hole. Only these products were tried.", "from_this_surface": [{"leaves_as": "NbI(g)", "its_unpaired_electrons_in_r²SCAN+rVV10": 4, "energy_eV": {"r²SCAN+rVV10": 5.65, "RPBE": 4.86, "rev-vdW-DF2": 6.09}, "methods_on_the_sign": "they agree", "bonds_cut": {"Nb–Nb": 2, "Nb–I": 4}, "net_bonds_gained_by_the_rest": {"Nb–I": 1}, "its_ligands": "It had 1 of its 1 ligand already.", "atoms_tried": 11, "largest_move_of_the_rest_Å": 0.74}, {"leaves_as": "NbI₃(g)", "its_unpaired_electrons_in_r²SCAN+rVV10": 2, "energy_eV": {"r²SCAN+rVV10": 3.08, "RPBE": 0.72, "rev-vdW-DF2": 3.15}, "methods_on_the_sign": "they agree", "bonds_cut": {"Nb–Nb": 2, "Nb–I": 4}, "net_bonds_gained_by_the_rest": {"Nb–I": -3}, "its_ligands": "It had 3 of its 3 ligands already.", "atoms_tried": 12, "largest_move_of_the_rest_Å": 1.87, "with_the_rest_in_its_lowest_known_form": {"about": "Another calculation reached a lower structure of the remaining atoms, by taking Nb off the surface with added I (6 in the cell). Getting there from this one may take several hops, which weren't calculated.", "energy_eV": {"r²SCAN+rVV10": 2.47, "RPBE": 0.18, "rev-vdW-DF2": 2.61}}}, {"leaves_as": "NbI₅(g)", "its_unpaired_electrons_in_r²SCAN+rVV10": 0, "energy_eV": {"r²SCAN+rVV10": 4.65, "RPBE": 0.92, "rev-vdW-DF2": 4.09}, "methods_on_the_sign": "they agree", "bonds_cut": {"Nb–Nb": 2, "Nb–I": 11}, "its_ligands": "It had 5 of its 5 ligands, but by the net change it left 2 of those behind, and took 2 from other atoms.", "atoms_tried": 10, "largest_move_of_the_rest_Å": 1.76, "with_the_rest_in_its_lowest_known_form": {"about": "Another calculation reached a lower structure of the remaining atoms, by taking Nb off the surface with added I (4 in the cell). Getting there from this one may take several hops, which weren't calculated.", "energy_eV": {"r²SCAN+rVV10": 4.46, "RPBE": 0.77, "rev-vdW-DF2": 3.98}}}], "from_the_starting_surface": [{"leaves_as": "Nb(g)", "its_unpaired_electrons_in_r²SCAN+rVV10": 5, "energy_eV": {"r²SCAN+rVV10": 8.08, "RPBE": 7.62, "rev-vdW-DF2": 8.63}, "methods_on_the_sign": "they agree", "bonds_cut": {"Nb–Nb": 6}, "atoms_tried": 2, "largest_move_of_the_rest_Å": 0.13}]}, "the_modified_layer": {"about": "All in r²SCAN+rVV10, as means over each group. For the surface's own atoms, two numbers are the values before and after the modification. Bonds are judged by distance. A back bond joins two of the starting surface's atoms, other than H and terminal groups, and counts as broken once it's 25% longer or another atom has gone into it. ICOHP (more negative for a stronger covalent bond, and not a bond energy) and the bond order ICOBI come from our DFT code's own, still provisional projection, and compare only between bonds of the same elements. Bader's charges are left out where their basins are in doubt. Löwdin's depend on the projection, and show only trends.", "added_atoms": [{"atoms": "3 I, bonded to 2 Nb", "height_over_those_Å": 1.88, "Bader_charge_e": -0.49, "Löwdin_charge_e": -0.09, "I–Nb": {"length_Å": 2.857, "range_Å": [2.79, 2.93], "ICOHP_eV": -2.3, "ICOBI": 0.44}}, {"atoms": "2 I, bonded to 4 Nb", "height_over_those_Å": 1.95, "Bader_charge_e": -0.5, "Löwdin_charge_e": 0.07, "I–Nb": {"length_Å": 2.938, "range_Å": [2.82, 3.12], "ICOHP_eV": -1.74, "ICOBI": 0.3}}, {"atoms": "2 I, bonded to 3 Nb", "height_over_those_Å": 2.05, "Bader_charge_e": -0.5, "Löwdin_charge_e": -0.04, "I–Nb": {"length_Å": 2.925, "range_Å": [2.84, 3.12], "ICOHP_eV": -1.92, "ICOBI": 0.36}}, {"atoms": "1 I, bonded to 7 Nb", "height_over_those_Å": 0.57, "Bader_charge_e": -0.75, "Löwdin_charge_e": 0.41, "I–Nb": {"length_Å": 2.939, "range_Å": [2.78, 3.15], "ICOHP_eV": -1.46, "ICOBI": 0.21}}, {"atoms": "1 I, bonded to 1 Nb", "height_over_those_Å": 2.89, "Bader_charge_e": -0.57, "Löwdin_charge_e": -0.43, "I–Nb": {"length_Å": 2.907, "ICOHP_eV": -2.42, "ICOBI": 0.52}}], "lowest_and_highest_added_atom_over_the_starting_top_Å": [-0.02, 5.21], "mean_distance_to_the_nearest_like_added_atom_Å": {"I": 3.56}, "the_surface's_atoms": [{"atoms": "6 Nb, bonded to 1 I of the added atoms", "rise_Å": 0.02, "Bader_charge_e": [-0.04, 0.14], "change_of_Löwdin_charge_e": 0.04, "back_bonds_an_atom": {"before": 6.7, "kept": 6.3, "broken": 0.3, "new": {"Nb": 0.3}}, "kept_back_bonds": {"to": "Nb", "length_Å": [2.833, 2.839], "ICOHP_eV": [-2.03, -1.97], "ICOBI": [0.548, 0.514]}}, {"atoms": "4 Nb, bonded to 2 I of the added atoms", "rise_Å": 0.07, "Bader_charge_e": [-0.1, 0.27], "change_of_Löwdin_charge_e": 0.09, "back_bonds_an_atom": {"before": 6.0, "kept": 5.5, "broken": 0.5}, "kept_back_bonds": {"to": "Nb", "length_Å": [2.824, 2.863], "ICOHP_eV": [-2.13, -2.0], "ICOBI": [0.603, 0.553]}}, {"atoms": "3 Nb, bonded to 3 I of the added atoms", "rise_Å": 0.23, "Bader_charge_e": [-0.1, 0.34], "change_of_Löwdin_charge_e": 0.11, "back_bonds_an_atom": {"before": 6.0, "kept": 5.7, "broken": 0.3}, "kept_back_bonds": {"to": "Nb", "length_Å": [2.825, 2.9], "ICOHP_eV": [-2.13, -1.88], "ICOBI": [0.603, 0.536]}}, {"atoms": "1 lifted Nb, bonded to 5 I of the added atoms", "rise_Å": 2.32, "Bader_charge_e": [-0.1, 0.97], "change_of_Löwdin_charge_e": 0.33, "back_bonds_an_atom": {"before": 6.0, "kept": 1.0, "broken": 5.0, "new": {"Nb": 2.0}}, "kept_back_bonds": {"to": "Nb", "length_Å": [2.84, 3.053], "ICOHP_eV": [-2.2, -1.34], "ICOBI": [0.615, 0.465]}}], "broken_back_bonds_in_the_cell": 5}, "levels_eV": {"work_function_before_and_after": {"r²SCAN+rVV10": [4.69, 5.17], "RPBE": [4.38, 4.89], "rev-vdW-DF2": [4.72, 5.17]}, "its_change": {"r²SCAN+rVV10": 0.48, "RPBE": 0.5, "rev-vdW-DF2": 0.45}}, "other_structures": {"others_that_r²SCAN+rVV10_relaxed_to_within_0.01_to_0.2_eV_a_cell": 2, "some_with_other_sites_or_bonds (which needn't be the next lowest)": [{"r²SCAN+rVV10_energy_above_this_one_eV_a_cell": 0.13, "added_atoms": "3 I bonded to 3 Nb; 2 I bonded to 2 Nb; 2 I bonded to 4 Nb; 1 I bonded to 1 Nb; 1 I bonded to 7 Nb. Broken bonds of the surface's own: 5. New ones: 1."}, {"r²SCAN+rVV10_energy_above_this_one_eV_a_cell": 1.43, "added_atoms": "6 I bonded to 3 Nb; 3 I bonded to 1 Nb. Broken bonds of the surface's own: 0."}]}, "structure": {"about": "Relaxed in r²SCAN+rVV10, in Cartesian Å, and without its 36 deepest atoms.", "cell": [[10.925, 0.0, 0.0], [-3.973, 8.427, 0.0], [0.0, 0.0, 29.0]], "added": ["I 8.64 4.55 16.43", "I 9.64 1.67 14.17", "I 4.07 6.14 13.91", "I 0.60 5.08 13.87", "I -2.71 7.16 13.87", "I 6.18 3.43 13.76", "I 2.57 2.13 13.73", "I 5.50 0.05 13.37", "I 5.65 7.74 11.20"], "others": ["Nb 8.86 4.32 13.54", "Nb 4.45 2.12 11.52", "Nb 2.44 6.32 11.48", "Nb 1.55 0.65 11.42", "Nb 9.83 2.21 11.40", "Nb 4.87 4.87 11.39", "Nb 1.98 3.55 11.34", "Nb -0.49 4.85 11.28", "Nb 7.46 3.51 11.25", "Nb -2.85 6.14 11.22", "Nb -0.12 7.72 11.17", "Nb 7.02 0.76 11.06", "Nb 3.46 4.23 9.09", "Nb 2.97 1.43 9.06", "Nb 5.44 0.02 9.03", "Nb 3.93 7.01 9.02", "Nb 1.00 5.61 9.01", "Nb 5.93 2.83 9.00", "Nb 0.52 2.79 9.00", "Nb 6.44 5.59 8.96", "Nb -1.49 6.99 8.90", "Nb 0.08 0.00 8.89", "Nb 8.47 1.44 8.89", "Nb 8.94 4.18 8.88"]}, "run_times": ["r²SCAN+rVV10 relaxation of the starting surface in our DFT code, with other functionals' single points (60 atoms): 4,044 s on 16 vCPUs (Intel Xeon).", "r²SCAN+rVV10 relaxations of a gas in our DFT code, with other functionals' single points, 8 runs (1 to 6 atoms): 29 to 4,399 s each on 8 vCPUs (AMD EPYC, AMD EPYC 9755, Intel Xeon).", "relaxations with the treatment undone, on the learned potential PET-MAD-S (1.6): 13 s on 32 vCPUs (AMD EPYC 9755).", "r²SCAN+rVV10 relaxations of the surfaces that products leave behind, in our DFT code, with other functionals' single points, 2 runs (59 to 63 atoms): 915 to 5,119 s each on 32 vCPUs (AMD EPYC, AMD EPYC 9755).", "basin hopping on the learned potentials PET-MAD-XS and PET-MAD-S (1.6), 3 runs (69 atoms): 844 to 1,323 s each on 16 vCPUs (AMD EPYC, Intel Xeon).", "random changes to structures, with no calculation: 5 s on 4 vCPUs (Intel Xeon).", "relaxations with a learned potential, and not DFT, 3 runs (69 atoms): 1 to 19 s each on one shared H100.", "r²SCAN+rVV10 relaxations of a coverage's candidates in our DFT code, with other functionals' single points, 2 runs (69 atoms): 4,077 to 11,278 s each on 32 vCPUs (AMD EPYC, Intel Xeon).", "a look for atoms to remove, on the learned potential PET-MAD-S (1.6): 48 s on 32 vCPUs (AMD EPYC 9755)."]}